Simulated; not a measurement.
{"formula": "BaIrGa3", "space_group": "P-1", "property": "plasma frequency and Fermi velocity", "method": {"name": "r²SCAN", "program": "The DFT code and BoltzTraP2 26.3.1", "known_error": "In our tests on 28 metals, its plasma frequencies missed the measured ones by 13% in the median and were mostly too high, most of all in the magnets Fe and FeSn, at 1.7 and 2.6 times the measured."}, "notes": ["BoltzTraP2 interpolated the bands from 1255 irreducible k-points. The sums over the Fermi surface are at 300 K, without spin–orbit coupling. The plasma frequency is Drude's, unscreened. All electrons are taken to have one mean free path λ, which isn't calculated. Correlations that make electrons heavier are left out."], "caution": "Some of these results are doubtful; see the notes after them.", "values": {"plasma_frequency_eV": 1.43, "rms_fermi_velocity_1e5_m_per_s": 2.97, "resistivity_times_mean_free_path_1e-16_ohm_m2": 81.2, "lowest_plasma_frequency_eV": 1.16, "highest_plasma_frequency_eV": 1.7, "resistivity_times_mean_free_path_along_best_axis_1e-16_ohm_m2": 59.4, "resistivity_times_mean_free_path_along_worst_axis_1e-16_ohm_m2": 111}, "structure": {"cell": {"a": 4.92, "b": 6.915, "c": 7.47, "alpha": 76.52, "beta": 77.75, "gamma": 89.2}, "sites": [["Ba", "2i", 0.3774, 0.1738, 0.2658], ["Ir", "2i", 0.0826, 0.6961, 0.2029], ["Ga", "1a", 0, 0, 0], ["Ga", "1c", 0, 0.5, 0], ["Ga", "2i", 0.1991, 0.5953, 0.5382], ["Ga", "2i", 0.4331, 0.3092, 0.7596]], "relaxed_in": "r²SCAN", "starting_structure": "a calculated one from the Alexandria database"}, "ground_state": {"method": "r²SCAN", "program": "dft", "energy_above_hull_meV_per_atom": 45, "magnetic_order": "none"}, "notes_on_the_results": {"notes": ["The plasma frequency is 1.70 eV at 6° from [111], 1.37 at 19° from [1−10] and 1.16 at 19° from [11−1], with a root mean square of 1.43. On their own k-mesh, these sums have 0.21 states per eV and atom at the Fermi level.", "The resistivity times λ is 59.4 × 10⁻¹⁶ Ω m² at 13° from [111], 89.8 at 26° from a and 111 at 16° from [11−1], with a harmonic mean of 81.2.", "In this method it has few carriers, whose number rests on a slight overlap of the bands, so these figures are only rough.", "The remaining notes are on the crystal's structure and ground state.", "Another structure of this formula, one from OQMD in space group Imma, lies 45 meV per atom below the crystal."]}, "run_times": {"this_property": ["r²SCAN single point with band energies, 5 runs (10 atoms, 200 k-points): from 10 s (bands at 176 k-points) to 65 s (bands at 1,255 k-points) on 16 vCPUs, summing to 2.7 min.", "BoltzTraP2, band interpolation and Boltzmann transport, 3 runs (10 atoms, 4 bands): from 2 s (176 irreducible k-points) to 8 s (1,255 irreducible k-points) on 4 vCPUs (AMD EPYC), summing to 13 s.", "Together these used 45 vCPU-minutes."]}}